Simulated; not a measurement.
{"title": "A matched pair for the selective deposition of Ru: Ru(EtCp)(NC₄H₄), with no inhibitor, on Ru(0001) and on SiOCH", "precursor": "Ru(EtCp)(NC₄H₄) [(ethylcyclopentadienyl)(pyrrolyl)ruthenium]", "co-reactant": "H₂ [hydrogen]", "series": ["Selective deposition: each precursor, with no inhibitor, on two surfaces. The first is bare Ru(0001), and the second is methylated amorphous SiO₂ (a model of SiOCH), with 2.8 Si–CH₃ and 1.4 OH per nm²", "Selective deposition: Ru(EtCp)(NC₄H₄) [(ethylcyclopentadienyl)(pyrrolyl)ruthenium], with no inhibitor, on two surfaces. The first is bare Ru(0001), and the second is each member in turn"], "method": "Plane-wave PAW DFT, on periodic slabs. Learned potentials quenched any glass and proposed the poses and paths, and r²SCAN+rVV10 refined the lowest, so it gives the structures, bond lengths and charges. The other functionals' energies are single points on those structures, with hybrids only where the slab has a gap. A lower pose or path may exist, and only a few sorts of first reaction were searched.", "known_errors": "Such calculations failed our test of whether they predict a measured selectivity. A kinetic rule, which we fixed beforehand, turned their energies into a call of growth on one surface, on the other, or with no selectivity. It was right for 22 of 50 published cases (44%), where always saying “no selectivity” is right for 25. Of the 25 selective cases it got 6 and had 3 backwards, and it called 9 of the other 25 selective. Where all the functionals agreed it was right for 19 of 38. On 24 further cases it got 11, as does that same guess. This tests the slabs, the energies and that rule together, and says nothing of any one energy's accuracy. The simpler comparisons of rates that are given here weren't tested themselves, and neither they nor the methods' agreement should be read as a forecast of whether or where a film grows. Each surface is one small, ideal patch, which is taken to stay as it is. A rate is that of the most reactive site that was found, however scarce, so a face with few such sites can seem as reactive as one with many. Steps, grain boundaries, dirt, later reactions, the precursor's decomposition in the gas and the growth of nuclei are left out, so a ratio of first steps' rates isn't a film's selectivity. This method's transition states missed our check against measurements: r²SCAN+rVV10 put 18 of 19, mostly of small molecules on silicon and metals, lower against the gas than experiments do, and was off by 0.38 eV on average (76% of their mean size, or 3.7 decades in a rate at 250 °C), and rev-vdW-DF2 by 0.30 eV (59%). A second check judged r²SCAN+rVV10's mean errors by pass marks that we fixed beforehand. Its measurements are mostly of small molecules, and its desorptions mostly of weakly bound ones, near 200 K. The 55 free-energy barriers to desorption from metals were 22% off, mostly too high, which passes, but is no better than guessing one value for all (rev-vdW-DF2 was 30% off, mostly too low, and misses). Without Au and Ag r²SCAN+rVV10's error is 32%, which would miss. The 31 on bare oxides and graphite were 18% off, which passes (rev-vdW-DF2 was 29% off, and misses). The 20 prefactors of desorption were 1.5 decades off, mostly too high, which only just passes, but is no better than guessing one value for all. The 16 free-energy barriers to a first reaction on metals were 26% off, mostly too low, which misses (rev-vdW-DF2 was 26% off, mostly too low, and misses). The 14 free-energy barriers to a layer's decomposition on metals were 51% off, mostly too high, which misses, and is no better than guessing one value for all (rev-vdW-DF2 was 50% off, and misses). The worst was four times too high, in a perfect layer that left its fragments no free site, and 3 more layers gave no value. The 10 chances that a precursor reacts at a collision were 4.2 decades off, too high in 8, which misses, and is no better than guessing one value for all (rev-vdW-DF2 was 4.0 decades off, too high in 8, and misses). About half of those references are our estimates from the dose that saturates a face, whereas the calculation is for its best site. The 12 chances that H₂ or CH₄ reacts at a collision with a metal were 1.6 decades off, too high in 12, which passes (rev-vdW-DF2 was 1.0 decades off, too high in 10, and passes). The 43 full layers' densities were 27% off, which misses. On metals the outcome was right for 42 of 43 molecules that react on heating, and 18 of 27 that leave whole, which misses. Another 5 of its slowest cases hadn't ended. No rate was checked for a precursor of Mo, Ru or Hf, on a native oxide, or for any precursor on a layer. The SiOCH slab may not be in its lowest form. ", "definitions": "Energies are electronic ones, in eV, with no zero-point term. A binding energy, a top and a reaction energy count from the surface and the molecule apart, and are negative where they lie lower. A reaction's top is its highest saddle, or what stands in for one, and its products may lie higher still. Its barrier is that top above the whole molecule's bound state, as it's given. No barrier was searched between that state and the gas or a path's start, so the desorption barrier is taken as the binding's size. A reaction's values are those of the site where its path was followed, and its product may lie lower at another. A table of the fastest reaction's rates takes each method's own fastest at each temperature. A star marks what is bound to the surface, and ·H a molecule or ligand that has taken up a hydrogen.", "rates": {"about": "Rates are by transition-state theory, from each named method's energies on r²SCAN+rVV10's structures, with a value for each temperature. The spread is the range of the methods' logarithms. rev-vdW-DF2 and optB88-vdW are close kin, so their agreement shows little. Gases are ideal, with their translation, rigid rotation, symmetry number and spin. Calculated vibrations are r²SCAN+rVV10's harmonic ones, of the whole molecule and of the surface's light atoms that it engages. A small imaginary one counts as real, and any under 50 cm⁻¹ is raised to that. Estimated vibrations come from a rule of ours, which turns a gas's rigid motions into soft vibrations and is fitted to calculated ones, so their prefactors are only typical ones. On 919 calculated states, most of them outside that fit, it misses the free energy's thermal part by 12% on average (about 13-fold in a rate at 280 °C), and by far more with bulky ligands, so it's shifted to match a like calculated state where there is one. Where H₂ meets a precursor's fragment, the estimate for a top or an added product is instead the median of the like calculated ones, which misses those by 7% on average. Every site is taken to cover 0.2 nm², to match the calculated one, to ignore its neighbours and to trap each molecule that strikes it while it's empty. Desorption follows from that by detailed balance. “At once” marks a constant over kT/h, about 10¹³ s⁻¹, where this theory fails and no spread is given. A reaction's rate is how fast an unreacted site is converted for good, if that were its only reaction. A product can fall back until its by-product leaves, or until a further step uses it up, which is assumed to take a second. Only the time that a site spends unreacted is counted, so a rate can exceed that step's. An H atom that splits off an arriving molecule on a metal is assumed not to return. The rate includes the wait for a molecule, so it can't exceed the collisions, and methods that all reach that limit may still differ on the barrier. Tunnelling, other conformers and a weakly bound molecule's free gliding are left out, so the spread isn't the whole error. These are single steps on an ideal face, and not rates of growth.", "celsius": [150, 250, 350], "pressures_Pa": {"precursor": 10, "co-reactant": 100}}, "surfaces": {"Ru(0001)": {"is": "bare Ru(0001)", "work_function_eV": {"r²SCAN+rVV10": 5.15}}, "SiOCH": {"is": "methylated amorphous SiO₂ (a model of SiOCH), with 2.8 Si–CH₃ and 1.4 OH per nm²", "note": "This is one patch of 1.5 nm² of one glass, whose sites differ from each other and from other patches'. It has strained small rings, and hollows about 5 Å deep. Its methyls are all on top, where a real low-k film also has them inside, and often pores.", "slab's_band_edges_from_the_vacuum_eV": {"r²SCAN+rVV10": {"highest_filled": -7.73, "lowest_empty": -1.43}, "HSE06-D3(BJ)": {"highest_filled": -8.57, "lowest_empty": -1.24}}}}, "precursor_on_the_clean_surfaces": {"Ru(0001)": {"cell": "1.01 nm², 64 atoms before the gas, 3×3 k-points and 510 eV", "doubts": ["Some of these results are doubtful; see the notes after them."], "whole_molecule": {"held_by": "3 bonds between its Ru and the face's Ru, 1 bond between its N and the face's Ru and 4 bonds between its C and the face's Ru", "shortest_distances_Å": {"its Ru to the face's Ru": 2.59, "its N to the face's Ru": 2.06, "its C to the face's Ru": 2.23}, "its_most_stretched_bond": "Ru–C, by 99%", "bader_charge_of_the_bound_molecule_e": -0.42, "binding_energy_eV": {"r²SCAN+rVV10": -4.36, "rev-vdW-DF2": -3.93, "optB88-vdW": -3.88, "spread": "0.48 eV (11%)"}, "vibrations": "calculated", "desorption": {"log10_prefactor_per_second_at_250_C": 18.6, "log10_rate_constant_per_second": {"r²SCAN+rVV10": [-33.1, -23.2, -16.5], "rev-vdW-DF2": [-28.1, -19.1, -13.1], "optB88-vdW": [-27.4, -18.6, -12.6], "spread": [5.7, 4.6, 3.9]}}}, "fastest_reaction_by_r²SCAN+rVV10_at_250_C": {"equation": "Ru(EtCp)(NC₄H₄) → C₁₁H₁₂NRu* + H*, by C–H scission", "doubts": ["Some of these results are doubtful; see the notes after them."], "sort": "scission of one of its C–H bonds", "lengths_at_its_top_Å": {"C–H, parting": 1.48}, "bader_charge_of_the_gas's_atoms_at_its_end_e": -0.92, "reaction_energy_eV": {"r²SCAN+rVV10": -4.1, "rev-vdW-DF2": -3.65, "optB88-vdW": -3.49, "spread": "0.61 eV (15%)"}, "vibrations": "calculated and estimated", "log10_prefactor_per_second_at_250_C": 13.3, "notes_on_the_results": {"doubts": ["By r²SCAN+rVV10 at 250 °C its H could return within a second, so its rate holds only if that H is carried off.", "On its path the molecule comes near its periodic image, so the values include that contact."]}}, "other_reactions": [{"equation": "Ru(EtCp)(NC₄H₄) → Ru(EtCp)* + NC₄H₄*", "doubts": ["Some of these results are doubtful; see the notes after them."], "r²SCAN+rVV10": {"reaction_energy_eV": -3.98}, "notes_on_the_results": {"doubts": ["At 250 °C its product mostly falls back.", "One of its bonds parts where no saddle was located, so its saddle is that of another stage.", "On its path the molecule comes near its periodic image, so the values include that contact."]}}], "notes_on_the_results": {"doubts": ["The bound molecule comes within 2.4 Å of its periodic image, so its energy includes that contact.", "The bound molecule has a bond far longer than in the gas (Ru–C, by 99%), so it's only loosely called whole. Its binding, and the barriers that count from it, are those of a molecule that has already opened or partly come apart."]}}, "SiOCH": {"cell": "1.45 nm², 109 atoms before the gas, 1×1 k-points and 540 eV", "whole_molecule": {"held_by": "1 hydrogen bond between its N and the face's H", "shortest_distances_Å": {"its N to the face's H": 1.65}, "bader_charge_of_the_bound_molecule_e": 0.07, "binding_energy_eV": {"r²SCAN+rVV10": -1.06, "rev-vdW-DF2": -1.01, "optB88-vdW": -1.28, "HSE06-D3(BJ)": -1.19, "ωB97M-V": -1.08, "spread": "0.27 eV (25%)"}, "vibrations": "calculated", "desorption": {"log10_prefactor_per_second_at_250_C": 18.4, "log10_rate_constant_per_second": {"r²SCAN+rVV10": [7.0, 9.2, 10.6], "rev-vdW-DF2": [7.5, 9.6, 11.0], "optB88-vdW": [4.3, 7.0, 8.9], "HSE06-D3(BJ)": [5.3, 7.8, 9.5], "ωB97M-V": [6.7, 8.9, 10.4], "spread": [3.2, 2.6, 2.1]}}}, "fastest_reaction_by_r²SCAN+rVV10_at_250_C": {"equation": "O–H* + Ru(EtCp)(NC₄H₄) → O–Ru(EtCp)* + pyrrole", "doubts": ["Some of these results are doubtful; see the notes after them."], "sort": "exchange of its NC₄H₄ with the face's O–H", "lengths_at_its_top_Å": {"O–H, parting": 1.63, "H–N, forming": 1.06, "Ru–O, forming": 2.59}, "reaction_energy_with_the_by_product_in_the_gas_eV": {"r²SCAN+rVV10": 1.07, "rev-vdW-DF2": 0.98, "optB88-vdW": 0.75, "HSE06-D3(BJ)": 1.01, "ωB97M-V": 1.13, "spread": "0.38 eV (36%)"}, "the_same_with_the_product_settled_to_a_lower_form_which_the_rates_do_not_use_eV": {"r²SCAN+rVV10": 0.97, "rev-vdW-DF2": 0.88, "optB88-vdW": 0.6, "HSE06-D3(BJ)": 0.91, "ωB97M-V": 1.03, "spread": "0.43 eV (44%)"}, "desorption_barrier_of_the_by_product_eV": {"r²SCAN+rVV10": 1.31, "rev-vdW-DF2": 1.18, "optB88-vdW": 1.32, "HSE06-D3(BJ)": 1.19, "ωB97M-V": 1.22, "spread": "0.14 eV (11%)"}, "vibrations": "calculated", "log10_prefactor_per_second_at_250_C": 12.3, "notes_on_the_results": {"doubts": ["Its rate has the by-product leave before the product takes its settled form. If the two go together, the reaction may last more readily than its rate says, by up to 1.0 decades in r²SCAN+rVV10 at 250 °C."]}}, "other_reactions": [{"equation": "O–H* + Ru(EtCp)(NC₄H₄) → O–Ru(NC₄H₄)* + EtCpH", "r²SCAN+rVV10": {"reaction_energy_with_the_by_product_in_the_gas_eV": 2.3}, "notes_on_the_results": {"doubts": ["A path with a saddle 0.12 eV lower was passed over, for its poorer product or its other stages."]}}]}}, "co_reactant_on_the_clean_surface": {"Ru(0001)": {"cell": "1.01 nm², 64 atoms before the gas, 3×3 k-points and 510 eV", "doubts": ["Some of these results are doubtful; see the notes after them."], "whole_molecule": {"held_by": "2 bonds between its H and the face's Ru", "shortest_distances_Å": {"its H to the face's Ru": 1.7}, "its_most_stretched_bond": "H–H, by 28%", "bader_charge_of_the_bound_molecule_e": -0.07, "binding_energy_eV": {"r²SCAN+rVV10": -0.68, "rev-vdW-DF2": -0.51, "optB88-vdW": -0.43, "spread": "0.25 eV (37%)"}, "vibrations": "calculated", "desorption": {"log10_prefactor_per_second_at_250_C": 14.7, "log10_rate_constant_per_second": {"r²SCAN+rVV10": [7.1, 8.5, 9.5], "rev-vdW-DF2": [9.1, 10.2, 10.9], "optB88-vdW": [10.1, 11.0, 11.6], "spread": [3.0, 2.5, 2.1]}}}, "fastest_reaction_by_r²SCAN+rVV10_at_250_C": {"equation": "H₂ → H* + H*", "doubts": ["Some of these results are doubtful; see the notes after them."], "sort": "scission of its H–H bond", "lengths_at_its_top_Å": {"H–H, parting": 1.17}, "bader_charge_of_the_gas's_atoms_at_its_end_e": -0.56, "barrier_eV": {"r²SCAN+rVV10": 0.02, "rev-vdW-DF2": 0.03, "optB88-vdW": 0.04, "spread": "0.02 eV"}, "top_eV": {"r²SCAN+rVV10": -0.66, "rev-vdW-DF2": -0.48, "optB88-vdW": -0.38, "spread": "0.28 eV (42%)"}, "reaction_energy_eV": {"r²SCAN+rVV10": -1.38, "rev-vdW-DF2": -1.17, "optB88-vdW": -1.04, "spread": "0.34 eV (25%)"}, "vibrations": "calculated", "notes_on_the_results": {"doubts": ["By r²SCAN+rVV10 at 250 °C its H could return within a second, so its rate holds only if that H is carried off."]}}, "log10_rate_of_the_fastest_reaction_per_site_per_second": {"r²SCAN+rVV10": [6.3, 6.2, 6.2], "rev-vdW-DF2": [6.3, 6.2, 6.2], "optB88-vdW": [6.3, 6.2, 6.2], "spread": [0.0, 0.0, 0.0]}, "notes_on_the_results": {"doubts": ["The bound molecule has a bond far longer than in the gas (H–H, by 28%), so it's only loosely called whole."]}}}, "comparison": {"about": "These are calculated steps on ideal slabs, and no forecast of whether or where a film grows, even where the methods agree. A rule that we built on such steps called 22 of 50 published cases of selective deposition rightly (44%), where always saying “no selectivity” gets 25. What follows comes from the same states as the rates above. The precursor's uptake is how often an empty site gains it for at least a second. Where the bound molecule stays that long, every collision is assumed to count, less any that a calculated saddle before that state turns back. Otherwise it's the collisions times the chance of its likeliest reaction that leaves its central atom there. It has a range where a product can fall back or carry that atom off, or where the whole molecule, if it ignored its neighbours, would fill most sites but leaves within a second, as the further step that uses that state up takes a second or no time. Where r²SCAN+rVV10 has a by-product leave within that second, its calculated exit is the further step, and gives no range.", "log10_of_the_precursor's_uptake_on_Ru(0001)_over_that_on_SiOCH": {"r²SCAN+rVV10": [13.9, 11.4, 9.7], "rev-vdW-DF2": [12.8, 10.5, 9.0], "optB88-vdW": [10.0, 8.2, 7.0], "spread": [3.9, 3.2, 2.7]}, "at_250_C": "By r²SCAN+rVV10, on Ru(0001) the precursor binds by 4.4 eV and stays, and is assumed to be taken up at every collision, which is an upper limit, as any barrier on its way in is left out. On Ru(0001) its bound state already has a bond far longer than in the gas, and so is partly reacted. On SiOCH the precursor is taken up by reacting (O–H* + Ru(EtCp)(NC₄H₄) → O–Ru(EtCp)* + pyrrole), at about 10^-7 s⁻¹. On SiOCH that reaction may have an easier way than the one that is given, so the rate may be too low. Its calculated uptake is at least tenfold faster on Ru(0001) by all 3 methods."}}